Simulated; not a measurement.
{"fragment": "CH3N(CH2)CH2CH2N(CH3)CH3", "formula": "C6H15N2", "covered_by": "I*, 2 in the cell, or 2.2 a nm²", "face": "CoAl(110)", "about": "Part of a network of reactions for the thermal atomic layer deposition of CoAl on itself. The slab was cut from the crystal at rev-vdW-DF2's lattice (a = 2.839 Å), and is 6.2 Å thick, with its lowest 50% of atoms held and Al and Co outermost. It's the face that NiAl and RhAl have lowest in rev-vdW-DF2, and its surface energy is 5% above that of CoAl's own lowest, (210), at the middle of the film's range of chemical potentials. In rev-vdW-DF2's tests of this slab with Cl, CO and an adatom, a finer k-mesh than the energies' moved an energy of adsorption by up to 0.02 eV (0.8%), a wider cell (where the site was the same) by 0.006 eV (0.3%), and more held layers by 0.04 eV (1.9%), where the percentages are of those energies' mean size. The clean slab has no moment in rev-vdW-DF2, but r²SCAN+rVV10 has a magnetic state that is 41 meV an atom lower, which isn't used.", "method": "Plane-wave PAW DFT in our DFT code. rev-vdW-DF2 made the structures and vibrations, from starts that learned potentials proposed, and r²SCAN+rVV10, optB88-vdW and RPBE are single points on those structures. optB88-vdW is close kin to rev-vdW-DF2, so their agreement shows little. RPBE has no dispersion, so it binds large fragments too weakly, to the slab and to each other. A star marks what is adsorbed. Energies are electronic, with no zero-point energy unless they say so. PET-MAD ran with D3 dispersion. The slab is Al32Co32, with its lowest 32 atoms held, in a cell of 0.91 nm² by 25 Å, with a dipole correction. Its k-mesh is 2×2 shifted for structures and 3×3 shifted for energies, which are extrapolated from a Gaussian smearing of 0.2 eV. Each energy had a search for lower electronic states. rev-vdW-DF2's also tested for a magnet, and the other methods have spin only where it found one. In a bond or a structure the slab's atoms are marked (s) and the layer's (l), and z is from the slab's highest atom under the layer alone. Atoms count as bonded within 1.22 times the sum of their covalent radii plus 0.1 Å, and hollows of different stacking aren't told apart. Wavenumbers are with the slab held still, so by the reduced mass the stretch of a bond to one of its atoms is too low, by up to about half where that atom is much the lighter. The layer is held still too, so the stretch of a heavy atom's bond to one of its light atoms can be several times too low. The layer's copies are spectators, and whatever the equation names is added to them. Every structure has that same count, which stay whole on the slab but are arranged anew, and its energy is taken against the layer alone, as its own search arranged it, which needn't be the lowest way. What is added can squeeze the spectators into the rest of a small cell, which can cost more than on a wide face at this coverage. Only a metal atom that is added, bare or in a complex, may bond to spectators, and not if one of its ligands is their like. Any other bond to one counts as another species, and so as another step. Whether such a layer would form, or last at a process's temperature, isn't tested here.", "the_layer_alone_in_rev-vdW-DF2": {"copies_by_their_bonds": {"I to 2 Al and 2 Co": 2}}, "known_errors": ["Against 9 binding energies of H, O and small molecules on Ru, Rh and Ir, derived from measurements, the mean absolute error was 0.33 eV (29% of the mean size) in rev-vdW-DF2, 0.49 (43%) in r²SCAN+rVV10, 0.33 (29%) in optB88-vdW and 0.29 (25%) in RPBE. In rev-vdW-DF2, all of them were too strong. RPBE's error is mostly that of NH₃ and two alkanes, which it binds too weakly or not at all. In rev-vdW-DF2, 7 differences between them of over 0.2 eV (0.61 on average) were 25% off, and 100% had the right sign. So rev-vdW-DF2 missed our pass mark (0.2 eV and 25%, with differences under 50% off and 85% right in sign). Trends between faces are barely tested. No measured case had a halogen, a precursor or a large ligand, or was on Mo or a compound.", "That check is of clean faces. Among spectators only two values were checked, water's binding among O on Ru and CO's barrier to burning among O on Rh (with 0.44 of a layer, against the measured 0.5), and the mean absolute error was 0.18 eV (20% of the mean size) in rev-vdW-DF2, 0.33 (37%) in r²SCAN+rVV10, 0.18 (21%) in optB88-vdW and 0.27 (30%) in RPBE. These are too few for a pass.", "A lower arrangement may exist. A fragment that is no step's reactant has seldom had such a start.", "Of 161 random states and tops on covered faces, a search twice as long from another seed found one lower by over 0.1 eV for 29 (18%), by 1.12 eV at most, and only a higher one for 25. It found one for 1 of the 2 that had none.", "In 14 random cases with no spin in the narrower cells, VASP's r²SCAN+rVV10 gave the saddles' heights over their two ends within 0.008 eV of this program's on average (1.0% of their mean size), and 0.04 eV at worst."], "search": "The learned potential PET-MAD relaxed 72 starts, and then 32 changes to the lowest. Some were set aside, as it broke up (1 start). Another learned potential relaxed the lowest again. DFT relaxed 5 of the proposed structures.", "reaction": "6 CH4(g) + 2 NH3(g) → CH3N(CH2)CH2CH2N(CH3)CH3* + 7.5 H2(g)", "its_energy_eV": {"covered": {"rev-vdW-DF2": 4.64, "r²SCAN+rVV10": 5.13, "optB88-vdW": 4.61, "RPBE": 8.07, "range": "3.46 eV, 62% of their mean size (0.52 eV without RPBE)", "signs": "agree"}, "clean": {"rev-vdW-DF2": 4.7, "r²SCAN+rVV10": 5.22, "optB88-vdW": 4.71, "RPBE": 7.82}}, "rise_from_the_clean_face_eV": {"rev-vdW-DF2": -0.06, "r²SCAN+rVV10": -0.09, "optB88-vdW": -0.1, "RPBE": 0.25, "range": "0.35 eV, 280% of their mean size (0.04 eV without RPBE)", "signs": "differ, but only by RPBE's"}, "in_rev-vdW-DF2": {"bonded": "C to 1 Al and 2 Co; H to 1 Co; N to 1 Al", "bonded_on_the_clean_face": "C to 1 Al and 2 Co; H to 1 Co; N to 1 Al", "bonds_to_the_slab_Å": {"C1–Co(s)": [2.09, 2.1], "C1–Al(s)": [2.41], "H2–Co(s)": [1.7], "N4–Al(s)": [2.12]}, "own_bonds_Å": {"C1–H2": 1.18, "C1–N4": 1.52, "N4–C5": 1.47, "N4–C9": 1.48, "C9–C12": 1.53, "C12–H14": 1.17, "C12–N15": 1.43, "N15–C16": 1.46, "N15–C20": 1.44, "C20–H22": 1.15}, "bader_charge_e": -0.48, "bader_charges_e": {"C1": -0.16, "N4": -1.08, "C5": 0.3, "C9": 0.3, "C12": 0.37, "N15": -0.98, "C16": 0.33, "C20": 0.33}, "work_function_eV": {"the_layer_alone": 4.75, "with_it": 3.43}, "wavenumbers_cm-1": "72 88 106 112 137 182 197 217 220 243 301 307 317 357 388 408 447 481 507 551 589 724 778 870 912 989 1003 1016 1027 1038 1061 1076 1096 1115 1147 1167 1195 1231 1249 1256 1289 1313 1318 1350 1373 1388 1407 1421 1423 1426 1436 1441 1444 1464 2142 2181 2336 2817 2886 2888 2893 2935 2977 2982 2984 2988 3029 3044 3047", "to_the_nearest_spectators_Å": ["H6–I(l) 2.95", "H23–I(l) 3.10"], "structure_Å": "C1 0.00 0.00 1.56; H2 0.36 1.13 1.56; H3 -0.82 0.08 2.30; N4 1.15 -0.79 2.18; C5 0.58 -1.76 3.13; H6 1.36 -2.39 3.56; H7 -0.15 -2.39 2.61; H8 0.06 -1.22 3.94; C9 2.19 0.02 2.85; H10 1.90 0.24 3.90; H11 2.28 0.98 2.32; C12 3.53 -0.72 2.83; H13 3.43 -1.75 3.22; H14 3.81 -0.88 1.70; N15 4.61 -0.06 3.50; C16 5.76 -0.92 3.72; H17 6.26 -1.18 2.76; H18 6.49 -0.39 4.36; H19 5.46 -1.85 4.21; C20 4.97 1.22 2.96; H21 5.79 1.67 3.53; H22 5.35 1.12 1.87; H23 4.12 1.92 2.93; Al(s) 1.51 -1.23 0.14; Co(s) 0.55 1.13 -0.13; Co(s) -0.93 -0.94 -0.06; I(l) 1.71 -4.94 2.11; I(l) 2.95 4.69 2.16"}, "run_times": ["a search for a fragment's layers with the learned potential PET-MAD (74 atoms): 1,195 s on 16 vCPUs (AMD EPYC).", "anneals by molecular dynamics, and relaxations with a learned potential, and not DFT (66 atoms): 81 s on one shared H100.", "relaxations with a learned potential, and not DFT, 2 runs (66 to 89 atoms): 1 to 2 s each on one shared H100.", "rev-vdW-DF2 relaxation of a slab in our DFT code, 10 runs (66 to 89 atoms): 41 to 236 s each on 16 vCPUs (AMD EPYC, Intel Xeon).", "rev-vdW-DF2 single point on a slab in our DFT code, with a search for lower electronic states, 5 runs (66 to 89 atoms): 15 to 1,136 s each on 16 vCPUs (AMD EPYC, Intel Xeon).", "a search for a fragment's poses with the learned potential PET-MAD (87 atoms): 647 s on 16 vCPUs (Intel Xeon).", "a search for a fragment's poses among spectators with the learned potential PET-MAD (89 atoms): 363 s on 16 vCPUs (Intel Xeon).", "r²SCAN+rVV10 single point on a slab in our DFT code, with a search for lower electronic states, 2 runs (66 to 89 atoms): 76 to 92 s each on 16 vCPUs (AMD EPYC).", "optB88-vdW single point on a slab in our DFT code, with a search for lower electronic states, 2 runs (66 to 89 atoms): 35 to 44 s each on 16 vCPUs (AMD EPYC).", "RPBE single point on a slab in our DFT code, with a search for lower electronic states, 2 runs (66 to 89 atoms): 45 to 52 s each on 16 vCPUs (AMD EPYC, Intel Xeon).", "rev-vdW-DF2 force constants of an adsorbate by finite differences in our DFT code, 4 runs (89 atoms): 294 to 951 s each on 16 vCPUs (AMD EPYC, Intel Xeon)."]}